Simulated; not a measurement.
{"formula": "Zr5Sb3", "space_group": "P6_3/mcm", "property": "orbital make-up of the electronic states", "method": {"name": "r²SCAN, with Löwdin's projections of the states", "program": "our DFT code", "known_error": "In our tests on 61 crystals, our DFT code and VASP agreed within 0.05 eV on a centre and 1 point on a share nine times in ten, but another choice of orbitals often changes a share by 10 to 60% of itself, and typically moves a centre by 0.1 eV, or by 0.3 for an early metal's d and 0.7 for a metal's p."}, "notes": ["Our DFT code projects the states on free atoms' orbitals, made orthogonal by Löwdin's method, and our own script averages over energy, so counts and shares are approximate.", "A shell's centre is the mean energy of the middle 80% of its filled states, over all its element's atoms, and its marks are the means around their 10% and 90% points. Its count includes its share of the bonds, so a formally empty shell has one too.", "Energies are from the Fermi level, and states are counted down to −17 eV. A shell may have gaps between its marks, so its centre is a mean and needn't be a level. Weight in a distant band can pull a mark far out, and the centre too.", "Densities of states are of both spins, and are converged to about 5%, except beside narrow peaks and in dips. Those at the Fermi level are averaged over about 0.1 eV, so beside a steep edge they take in its tail.", "The rest of the states lies in shells that aren't named, such as most elements' outer s, or in no orbital, as between the atoms. Most metals' empty p shells aren't projected on, so their neighbours' counts and shares take in part of that weight.", "These states are calculated without spin–orbit coupling, which would split Sb 5p.", "The remaining notes are on the crystal's structure and ground state.", "A real form can lie above another if it is made at high pressure or temperature. DFT can also misrank two forms, as r²SCAN puts rutile above anatase, and hcp Co above bcc."], "caution": "The crystal's structure or ground state is in some doubt; see the notes after the results.", "values": {"filled_shells": {"Zr 4d": {"electrons_per_atom": 3.3, "centre_eV": -2.08, "lower_mark_eV": -5.8, "upper_mark_eV": -0.3}, "Sb 5s": {"electrons_per_atom": 1.4, "centre_eV": -10.55, "lower_mark_eV": -11.4, "upper_mark_eV": -8.4}, "Sb 5p": {"electrons_per_atom": 3.6, "centre_eV": -3.95, "lower_mark_eV": -5.6, "upper_mark_eV": -2.4}}, "states_at_the_fermi_level_per_eV_per_atom": 0.69, "mean_states_per_eV_per_atom_in_ranges_from_the_fermi_level": {"−1.5 to 0 eV": 0.72, "−0.3 to 0 eV": 0.73, "0 to 0.3 eV": 0.78, "0 to 1.5 eV": 0.71}, "shares_at_the_fermi_level_percent": {"Zr 4d": 87, "Sb 5p": 5, "the rest": 8}, "states_at_the_fermi_level_per_eV_per_atom_of_its_element": {"Zr 4d": 0.97, "Sb 5s": 0.009, "Sb 5p": 0.086}}, "structure": {"cell": {"a": 8.499, "c": 5.773}, "sites": [["Zr", "4d", "1/3", "2/3", 0], ["Zr", "6g", 0.2551, 0, 0.25], ["Sb", "6g", 0.6138, 0, 0.25]], "relaxed_in": "r²SCAN", "starting_structure": "a calculated one from the Materials Project"}, "ground_state": {"method": "r²SCAN", "program": "our DFT code", "energy_above_hull_meV_per_atom": 21, "magnetic_order": "ferromagnetic", "kind_of_order_is_decided_in_this_method": false}, "notes_on_the_results": {"notes": ["Within 1.5 eV of the Fermi level the density of states, per eV and atom and averaged over about 0.1 eV, is highest (1.11) at −1.40 eV. It stays above half of that from −1.73 to −0.83 eV, which reaches beyond those 1.5 eV. Within 1.5 eV of the Fermi level it is lowest (0.46) at −0.75 eV.", "The remaining notes are on the crystal's structure and ground state.", "Another structure of this formula, one from the Materials Project in space group Pnma, lies 9 meV per atom below the crystal.", "The magnetic order is undecided, since the lowest states are too close to rank with confidence. DFT often gives a metal weak moments that the real one lacks, so this one's may not be real."]}, "run_times": {"this_property": ["Our DFT code, r²SCAN single point with density of states (16 atoms, 150 k-points, 972-point k-mesh for the density of states, spin-polarised): 70 s on 16 vCPUs (AMD EPYC)."]}}